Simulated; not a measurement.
{"formula": "KNaCrO4", "space_group": "P3m1", "property": "effective masses", "method": {"name": "r²SCAN without spin–orbit coupling or phonons, as the bare bands' conductivity masses, averaged over each edge's carriers at 300 K", "program": "The DFT code and BoltzTraP2 26.3.1"}, "notes": ["A carrier's mass is the harmonic mean over directions.", "The distance to the next band is the least at one k-point, among the states within 0.1 eV of the edge.", "Coordinates of k are in the reciprocal axes of the conventional cell.", "The remaining notes are on the crystal's structure and ground state.", "In a chromate or an alkali metal's vanadate, the gap in r²SCAN can be too wide, as four were by 15 to 23% in our tests."], "caution": "Some of these results are doubtful; see the notes after them.", "structure": {"cell": {"a": 5.757, "c": 7.346}, "sites": [["K", "1a", 0, 0, 0], ["K", "1b", "1/3", "2/3", 0.3458], ["Na", "1a", 0, 0, 0.5003], ["Na", "1c", "2/3", "1/3", 0.6892], ["Cr", "1b", "1/3", "2/3", 0.7789], ["Cr", "1c", "2/3", "1/3", 0.2202], ["O", "1b", "1/3", "2/3", 0.999], ["O", "1c", "2/3", "1/3", -0.0019], ["O", "3d", 0.1788, 0.8212, 0.6997], ["O", "3d", 0.8207, 0.1793, 0.2997]], "relaxed_in": "r²SCAN", "starting_structure": "a calculated one, made by putting other elements into a structure from the Materials Project or the Crystallography Open Database and relaxing it with the learned potential PET-OMat"}, "values": {"electron_mass_mₑ": 8.5, "electron_masses_by_direction_mₑ": {"in the ab plane": 6.7, "along c": 19}, "electron_density_of_states_mass_mₑ": 18, "effective_density_of_conduction_states_at_300_K_per_cm3": 1.9e+21, "conduction_bottom_at": "near k = (0.4, 0, 0.26)", "distance_to_the_next_conduction_band_eV": 0.0, "hole_mass_mₑ": 5.6, "hole_masses_by_direction_mₑ": {"in the ab plane": 4.5, "along c": 11}, "hole_density_of_states_mass_mₑ": 11, "effective_density_of_valence_states_at_300_K_per_cm3": 9.5e+20, "valence_top_at": "Γ", "distance_to_the_next_valence_band_eV": 0.01}, "ground_state": {"method": "r²SCAN", "program": "dft", "energy_above_hull_meV_per_atom": 18, "magnetic_order": "none"}, "notes_on_the_results": {"on_the_method": {"known_error": "We have no test on bands as narrow as its electrons' and holes', whose masses depend strongly on the functional, and whose real carriers often hop as small polarons."}}, "run_times": {"this_property": ["r²SCAN single point with band energies, 2 runs (14 atoms, 48 k-points): 8 s (bands at 38 k-points) and 10 s (bands at 1 k-point) on 4 vCPUs.", "r²SCAN single point with band energies, 4 runs (14 atoms, 48 k-points): from 11 s (bands at 228 k-points) to 23 s (bands at 320 k-points) on 16 vCPUs, summing to 58 s.", "BoltzTraP2, band interpolation and Boltzmann transport (14 atoms, 10 bands, 399 irreducible k-points): 6 s on 4 vCPUs (AMD EPYC).", "Together these used 17 vCPU-minutes."]}}